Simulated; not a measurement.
{"material": "amorphous In₇₁Ga₁₆Mg₁₃ oxide", "nominal_atomic_percent": {"Ga": 6.57, "In": 29.16, "Mg": 5.34, "O": 58.93}, "how_its_cells_were_made": "The learned potential PET-MAD-S 1.6 cooled 6 melts of about 101 atoms (starting temperature 3000 to 4000 K) at 69 to 230 K/ps, with its pressure corrected to DFT's, to 45% of their starting temperature, and then to 300 K in a few ps. VASP, in r²SCAN+rVV10 without spin, then relaxed each glass's atoms and volume at 0 K. Springs kept the hot anions from pairing. So fast a quench leaves more disorder than a real glass has, and the composition may really crystallise or unmix.", "cell": "Number 2 of 6. One cell's values scatter about the glass's.", "atoms_in_the_cell": {"Ga": 6, "In": 30, "Mg": 6, "O": 60}, "structure": {"method": "A learned potential's quench, last relaxed in r²SCAN+rVV10 by our DFT code.", "cubic_cell_side_angstrom": 10.997, "positions_angstrom": {"Ga": [[7.73, 3.74, 4.96], [1.26, 0.81, 4.6], [0.41, 7.63, 10.17], [7.02, 10.5, 5.48], [6.24, 1.43, 3.09], [7.58, 10.68, 8.67]], "In": [[1.49, 10.54, 7.84], [2.88, 3.07, 3.05], [3.61, 10.85, 2.4], [0.39, 1.78, 1.4], [9.61, 1.23, 6.67], [0.07, 5.19, 1.69], [5.82, 5.3, 3.06], [4.79, 4.56, 6.3], [8.91, 7.56, 1.64], [7.55, 3.03, 8.27], [9.57, 10.88, 3.5], [8.77, 5.43, 10.08], [1.41, 8.91, 5.5], [5.79, 1.37, 10.68], [3.17, 6.72, 8.06], [3.03, 9.85, 10.53], [3.65, 6.81, 0.86], [10.98, 3.66, 4.59], [2.75, 2.08, 10.31], [5.46, 4.76, 10.07], [10.92, 2.65, 9.12], [6.16, 8.43, 3.08], [8.23, 3.39, 1.47], [6.3, 8.29, 10.03], [5.11, 8.73, 6.67], [10.48, 5.87, 7.57], [2.81, 6.03, 4.31], [4.58, 1.12, 7.45], [8.9, 6.74, 4.57], [7.67, 10.41, 1.22]], "Mg": [[0.85, 8.49, 2.44], [9.35, 8.75, 7.79], [7.06, 6.02, 7.49], [1.69, 4.97, 10.09], [10.53, 10.33, 10.67], [1.98, 3.32, 6.86]], "O": [[6.41, 1.19, 8.52], [4.45, 1.67, 3.17], [0.17, 4.17, 6.64], [1.88, 3.38, 8.91], [1.44, 6.47, 0.57], [6.64, 10.49, 10.44], [8.39, 9.29, 2.91], [7.44, 3.63, 10.53], [1.95, 7.77, 3.97], [4.47, 7.09, 2.93], [2.03, 3.22, 1.04], [1.18, 6.47, 8.76], [10.58, 8.53, 0.71], [0.56, 1.4, 7.43], [2.26, 10.84, 5.76], [6.89, 6.36, 9.59], [10.71, 4.35, 10.42], [1.81, 1.03, 2.78], [3.01, 8.61, 7.12], [5.98, 4.32, 8.02], [0.72, 1.08, 10.47], [3.2, 0.3, 8.83], [3.86, 2.78, 6.68], [2.58, 9.22, 1.54], [6.58, 8.72, 5.11], [1.17, 9.35, 9.72], [0.08, 9.24, 7.0], [6.97, 3.35, 3.24], [9.13, 9.99, 9.36], [10.41, 1.43, 4.69], [7.08, 8.3, 0.95], [3.86, 0.58, 0.42], [8.96, 5.48, 1.16], [8.38, 10.54, 6.75], [4.26, 8.22, 10.37], [6.65, 9.07, 8.14], [5.15, 6.72, 7.18], [9.79, 7.18, 9.29], [5.1, 5.22, 1.11], [3.56, 5.68, 9.87], [8.7, 4.83, 8.07], [5.68, 10.38, 2.51], [7.95, 2.49, 6.22], [10.39, 6.98, 3.05], [9.03, 7.13, 6.56], [4.17, 4.46, 4.06], [6.62, 5.14, 5.4], [9.23, 4.67, 4.47], [4.63, 2.84, 10.03], [9.73, 0.32, 1.39], [1.38, 4.78, 3.31], [2.8, 5.41, 6.36], [9.12, 1.77, 8.71], [10.19, 3.23, 2.26], [7.57, 0.66, 4.14], [1.79, 2.63, 4.88], [0.38, 9.98, 3.86], [7.07, 1.5, 1.38], [5.31, 10.78, 6.1], [7.39, 6.69, 3.16]]}}, "density": {"method": "The volume that VASP's r²SCAN+rVV10 gave after the learned potential's quench.", "known_error": "It was 4% from the measured density (root mean square) in 45 oxide glasses and dense films.", "g_per_cm3": 6.2}, "thermal_conductivity": {"method": "Calculated by the harmonic theory of Allen and Feldman, in r²SCAN+rVV10 without spin, by our plane-wave PAW DFT code. That relaxed the cell's atoms again at its volume, to 0.003 eV/Å, and found its force constants by perturbation theory, at 500 eV and Γ. They were interpolated to 4×4×4 wavevectors, with the long-ranged forces of the Born charges. A mode's diffusivity sums its couplings to the others by the heat flux, and we gave that sum's delta function a Gaussian's standard deviation of 1 meV, which is four spacings of the lower half of the modes. The modes have Bose–Einstein statistics, and the structure is frozen at every temperature. Anharmonicity, the long free paths of sound waves, any electrons' heat and a film's interfaces are left out.", "known_error": "It usually reads low, and it failed its check on films. For about 55 bulk oxide glasses at room temperature, it gave a median 0.8 of the measured value, and 0.65 to 1.1 for eight in ten. About a quarter of those were measured as diffusivities, which we multiplied by our own heat capacities. For 19 oxide and nitride films the median was 0.8 too, but that range was 0.5 to 1.6, and it predicted the changes between one laboratory's films no better than assuming none. In–Zn and In–Ga–Zn oxides read 0.45 to 0.75, and no oxide of Hf or Zr could be checked. Other temperatures are nearly unchecked, and the cold values can be much lower still, as Si₃N₄'s was at 100 K.", "at_300_k_w_per_m_k": 0.767, "along_x_y_and_z_at_300_k_w_per_m_k": [0.806, 0.776, 0.719], "by_temperature_w_per_m_k": {"100 K": 0.431, "150 K": 0.566, "200 K": 0.66, "250 K": 0.724, "300 K": 0.767, "400 K": 0.819, "500 K": 0.847, "600 K": 0.864}}, "dielectric_response": {"method": "Perturbation theory in r²SCAN+rVV10 by our DFT code, on a shifted 2×2×2 mesh, with the ions' part from the harmonic modes at Γ. One soft mode can dominate that part in a cell.", "known_error": "These weren't themselves checked against measurements. In 356 oxide cells both constants were a median 2% above those of a method in VASP, whose static constant erred by about 25% against measured oxides. That one was 1.6 to 1.8 times too high for five of nine films with much La or Zr, and only 0.4 to 0.6 of the four highest measured constants, those of Nb₂O₅, SrTa₂O₆, LaLuO₃ and a bismuth borate.", "electronic_dielectric_constant": 4.22, "static_dielectric_constant": 14.2, "mean_born_charges_e": {"Ga": 2.94, "In": 3.17, "Mg": 2.14, "O": -2.09}}, "notes_on_the_results": {"remarks": ["4 of the 6 melts showed Bragg peaks at first, and ended amorphous only when cooled again, faster."]}, "run_times": ["r²SCAN+rVV10 relaxation, perturbation theory with a field and Allen–Feldman sums in our DFT code (102 atoms): 692 s on 16 vCPUs (AMD EPYC)."]}